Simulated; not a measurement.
{"formula": "Cu2ZnSnS4", "space_group": "I-4", "property": "relaxed structure and ground state", "method": {"name": "BLYP", "program": "dft", "in_general": "The crystal is relaxed with density functional theory in a plane-wave PAW code, using BLYP, a GGA functional, with spin. DFT starts from a learned potential's guess (PET-MAD or PET-OMat) where that lies near the starting structure, and from the starting structure too where the guess goes far. A few collinear magnetic orders are tried wherever a moment survives, and the relaxation keeps the starting symmetry unless such an order lowers it. All this is at 0 K, for perfectly ordered crystals, without zero-point energy, spin–orbit coupling, a Hubbard U or long-range dispersion forces."}, "values": {"volume_Å3_per_atom": 21.82, "density_g_per_cm3": 4.18, "formation_energy_eV_per_atom": -0.494, "band_gap_eV": 0.0, "magnetic_order": "none"}, "structure": {"cell": {"a": 5.591, "c": 11.168}, "sites": [["Cu", "2a", 0, 0, 0], ["Cu", "2c", 0, 0.5, 0.25], ["Zn", "2b", 0, 0, 0.5], ["Sn", "2d", 0, 0.5, 0.75], ["S", "8g", 0.2422, 0.2642, 0.3792]], "relaxed_in": "BLYP", "starting_structure": "a measured one from the Crystallography Open Database", "before_relaxation": {"space_group": "I-4", "cell": {"a": 5.434, "c": 10.85}, "sites": [["Cu", "2a", 0, 0, 0], ["Cu", "2c", 0, 0.5, 0.25], ["Zn", "2b", 0, 0, 0.5], ["Sn", "2d", 0, 0.5, 0.75], ["S", "8g", 0.2434, 0.2562, 0.3782]]}}, "measured": ["Measured at 293 K: a = 5.434 Å and c = 10.850 Å (Choubrac et al., Inorganic Chemistry, 2012; COD 4328658). The relaxed volume is 9.0% larger. In the measured cell, the relaxed fractional coordinates put every atom within 0.05 Å of its measured place."], "notes_on_the_results": {"notes": ["Relaxed Cu₂ZnSnS₄: space group I-4, 8 atoms in the primitive cell, 21.82 Å³ per atom, 4.18 g/cm³", "Neighbours: Cu1 has 4 S at 2.37 Å [CuS₄ tetrahedron]. Cu2 has 4 S at 2.38 Å [CuS₄ tetrahedron, angles 105 to 112°]. Zn has 4 S at 2.42 Å [ZnS₄ tetrahedron]. Sn has 4 S at 2.52 Å [SnS₄ tetrahedron]. S has 2 Cu at 2.37 and 2.38 Å, 1 Zn at 2.42 Å and 1 Sn at 2.52 Å. The shortest Cu–Cu distance is 3.95 Å, Cu–Zn 3.95 Å, Cu–Sn 3.95 Å and Zn–Sn 3.95 Å.", "Formation energy: −0.494 eV per atom, from fcc Cu (space group Fm-3m), hcp Zn (space group P6_3/mmc), grey Sn (space group Fd-3m) and orthorhombic S₈ (space group Fddd).", "Magnetism: no moments. No lower state came from starting with parallel spins.", "Band gap (BLYP): none, or under 0.05 eV, as the valence and conduction bands touch or nearly do. They are at most 0.01 eV apart, and the search goes no further. The density of states at the Fermi level, averaged over about 0.1 eV, is under 0.02 per eV per atom."]}, "run_times": {"this_calculation": ["BLYP single point, 5 runs (8 atoms): from 9 s (200 k-points, light settings) to 24 s (200 k-points, spin-polarised, light settings) on 4 vCPUs (AMD EPYC), summing to 82 s.", "BLYP relaxation, 2 runs (8 atoms): 14 s (245 k-points, 2 steps) and 17 s (128 k-points, 6 steps) on 4 vCPUs (AMD EPYC).", "BLYP single point with band energies, 3 runs (8 atoms, 245 k-points): from 8 s (bands at 25 k-points) to 59 s (bands at 169 k-points) on 4 vCPUs (AMD EPYC), summing to 82 s.", "BLYP single point with band energies (8 atoms, 245 k-points, bands at 643 k-points): 25 s on 16 vCPUs (Intel Xeon).", "Together these used 20 vCPU-minutes."]}}